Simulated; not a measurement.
{"step": "N2H4* + I* → NH2NH* + HI*", "face": "TiN(100)", "about": "Part of a network of reactions for the thermal atomic layer deposition of TiN on itself. The slab was cut from the crystal at rev-vdW-DF2's lattice (a = 4.230 Å), and is 6.4 Å thick, with its lowest 50% of atoms held and N and Ti outermost. In rev-vdW-DF2 it had the lowest surface energy of 6 endings with the film's own formula, of 6 low-index faces that aren't polar, each in its smallest cell. In rev-vdW-DF2's tests of this slab with Cl, CO and an adatom, a finer k-mesh than the energies' moved an energy of adsorption by up to 0.03 eV (1.4%), a wider cell (where the site was the same) by 0.010 eV (0.5%), and more held layers by 0.12 eV (6.2%), where the percentages are of those energies' mean size. Its low work function can bring the program's warning of density in the vacuum, but 7.5 Å more vacuum moved the energies of NH₃, NH₂ and Br by under 0.001 eV (0.1% of their binding). Vibrations are taken on a rigid slab, so by the reduced mass the stretch of a bond to one of its N, other than H's, can be a quarter or more too low.", "method": "Plane-wave PAW DFT in our DFT code. rev-vdW-DF2 made the structures and vibrations, from starts that learned potentials proposed, and r²SCAN+rVV10, optB88-vdW and RPBE are single points on those structures. optB88-vdW is close kin to rev-vdW-DF2, so their agreement shows little, and RPBE has no dispersion, so it binds large fragments too weakly. A star marks what is adsorbed. Each fragment is alone in its cell on a clean face, where a film that grows is crowded and rough. Energies are electronic, with no zero-point energy unless they say so. The slab is Ti48N48, with its lowest 48 atoms held, in a cell of 1.07 nm² by 25 Å, with a dipole correction. Its k-mesh is 2×2 shifted for structures and 3×3 for energies, which are extrapolated from a Gaussian smearing of 0.2 eV. Each energy had a search for lower electronic states. rev-vdW-DF2's also tested for a magnet, and the other methods have spin only where it found one. Wavenumbers are with the slab held still, so by the reduced mass the stretch of a bond to one of its atoms is too low, by up to about half where that atom is much the lighter. Reactants and products are each at their lowest found, and apart, from runs that aren't among those timed here. Atoms count as bonded within 1.22 times the sum of their covalent radii plus 0.1 Å, and hollows of different stacking aren't told apart.", "search": "The learned potential PET-MAD began 36 scans and 80 guesses with the bonds half made, and refined the lowest, which it also tried at 24 other places. Another learned potential climbed from 32 copies of the lowest tops. DFT tried 1 of the lowest paths, and a lower one may exist. Moves between sites and conformers are taken to be faster than the step. One calculator jumped between all these structures, which is the likely cause of any warning on its trajectory's energy.", "known_errors": ["Against 15 barriers of small molecules on Ru, Rh, Ir and NiAl, derived from measurements (three are those of functionals that match molecular beams, one of them RPBE), the mean absolute error was 0.41 eV (46% of the mean size) in rev-vdW-DF2, 0.50 (55%) in r²SCAN+rVV10, 0.35 (39%) in optB88-vdW and 0.16 (18%) in RPBE. On average rev-vdW-DF2 put the 7 from the gas 0.56 eV (77%) too low, the 5 splittings on the surface 0.29 eV (31%) too low and the 3 recombinations 0.28 eV (22%) too high. In rev-vdW-DF2, 29 differences between them of over 0.2 eV (0.87 on average) were 58% off, and 86% had the right sign. So rev-vdW-DF2 missed our pass mark (0.2 eV and 25%, with differences under 50% off and 85% right in sign). RPBE met it. Trends between faces are barely tested. No measured case had a halogen, a precursor or a large ligand, or was on Mo or a silicide.", "A random 162 steps were searched again on PET-MAD alone, about three times as hard and from another seed. In rev-vdW-DF2 its top was over 0.1 eV lower (about 14% of a typical barrier) in 24, and that much higher in 11. Only 10 of the lower ones were converged saddles that lead to the products, and those were at most 0.5 eV lower.", "As a test of the program alone, VASP made r²SCAN+rVV10 single points on the same structures for 1099 steps of smaller fragments without spin. Its barriers differed from our DFT code's by a mean 0.004 eV (0.6% of their mean size), and by at most 0.03."], "outcome": "The top is a saddle that was converged on DFT's forces, with a negative curvature along its mode. DFT relaxations from its two sides gave the structures before and after it. Those could stop at 0.05 eV/Å, so either may be a shelf and no true minimum.", "top_above_the_reactants_eV": {"rev-vdW-DF2": 1.6, "r²SCAN+rVV10": 1.76, "optB88-vdW": 1.58, "RPBE": 1.62, "range": "0.18 eV, 11% of their mean size (0.18 eV without RPBE)"}, "reaction_energy_eV": {"rev-vdW-DF2": 1.62, "r²SCAN+rVV10": 1.78, "optB88-vdW": 1.61, "RPBE": 1.6, "range": "0.18 eV, 11% of their mean size (0.17 eV without RPBE)", "signs": "agree"}, "rates": {"about": "By transition-state theory, at kT/h over the highest in free energy of the top and the two sides, with no tunnelling, diffusion or count of equivalent paths. Where two fragments meet, a constant is per site, and is to be multiplied by both coverages. The adsorbate's atoms vibrate harmonically on a rigid slab, with imaginary modes and those under 50 cm⁻¹ raised to that, which understates the entropy of what is loosely bound.", "°C": [200, 300, 400], "forward": {"rev-vdW-DF2_zero_point_change_to_the_top_eV": -0.23, "rev-vdW-DF2_prefactor_over_the_top_at_300_°C_per_s": "2.1e+13", "log10_rate_constant_per_s": {"rev-vdW-DF2": [-1.5, 1.2, 3.1], "r²SCAN+rVV10": [-3.1, -0.1, 2.0], "optB88-vdW": [-1.3, 1.4, 3.3], "RPBE": [-1.6, 1.1, 3.0], "range": [1.8, 1.5, 1.3], "range_without_RPBE": [1.8, 1.5, 1.3]}}, "backward": {"rev-vdW-DF2_zero_point_change_to_the_top_eV": -0.02, "rev-vdW-DF2_prefactor_over_the_top_at_300_°C_per_s": "4.5e+12", "log10_rate_constant_per_s": {"rev-vdW-DF2": [13.0, 13.0, 13.0], "r²SCAN+rVV10": [13.0, 13.0, 13.0], "optB88-vdW": [13.0, 13.0, 13.0], "RPBE": [12.6, 12.6, 12.7], "range": [0.4, 0.4, 0.3], "range_without_RPBE": [0.0, 0.0, 0.0]}}}, "in_rev-vdW-DF2": {"apart": {"N2H4*": "N to 1 Ti (×2)", "I*": "I to 1 Ti", "HI*": "I to 1 Ti", "NH2NH*": "N to 1 Ti (×2)"}, "along_the_path": {"before": {"eV_against_the_top_on_the_structures_mesh": -2.0, "parting_N1–H3_Å": 1.03, "forming_H3–I7_Å": 3.0, "bonded": "N to 1 Ti (×2); I to 1 Ti"}, "top": {"eV_against_the_top_on_the_structures_mesh": 0.0, "parting_N1–H3_Å": 3.22, "forming_H3–I7_Å": 1.65, "bonded": "N to 1 Ti (×2); I to 1 Ti"}, "after": {"eV_against_the_top_on_the_structures_mesh": -0.02, "parting_N1–H3_Å": 4.27, "forming_H3–I7_Å": 1.66, "bonded": "N to 1 Ti (×2); I to 1 Ti"}}, "at_the_top": {"bonds_to_the_slab_Å": {"N1–Ti(s)": [2.05], "N4–Ti(s)": [2.34], "I7–Ti(s)": [3.11]}, "own_bonds_Å": {"N1–H2": 1.03, "N1–N4": 1.45, "N4–H5": 1.03, "N4–H6": 1.03, "H3–I7": 1.65}, "bader_charge_e": -0.59, "bader_charges_e": {"N1": -0.79, "H2": 0.29, "H3": -0.07, "N4": -0.72, "H5": 0.33, "H6": 0.34, "I7": 0.04}, "work_function_eV": {"clean": 3.17, "with_it": 2.84}, "d_band_centre_of_the_bonded_atoms_when_clean_eV": 0.79, "largest_move_of_a_slab_atom_Å": 0.23, "wavenumbers_cm-1": "82i 19 46 54 136 180 192 258 296 332 450 493 889 1083 1179 1329 1558 1978 3260 3322 3335", "structure_Å": "N1 0.00 0.00 2.02; H2 -0.19 0.63 2.81; H3 1.46 2.23 3.82; N4 -0.87 -1.16 2.12; H5 -1.79 -0.89 2.51; H6 -0.46 -1.85 2.77; I7 2.55 3.11 2.95; Ti(s) 0.35 0.54 0.07; Ti(s) -1.29 -1.91 -0.05; Ti(s) 2.00 3.03 -0.11"}}, "notes_on_the_results": {"doubts": ["The minimum just before the top, with the reactants side by side, lies 0.37 eV below them apart, so the barrier from there is that much higher."]}, "run_times": ["a search for a fragment's poses with the learned potential PET-MAD (102 atoms): 318 s on 16 vCPUs (Intel Xeon).", "a search for a step's saddles with the learned potential PET-MAD (103 atoms): 2,673 s on 16 vCPUs (Intel Xeon).", "rev-vdW-DF2 search for a saddle and its ends in our DFT code, with the learned potential PET-MAD choosing the steps (103 atoms): 519 s on 16 vCPUs (AMD EPYC).", "rev-vdW-DF2 relaxation of a slab in our DFT code (96 atoms): 72 s on 16 vCPUs (Intel Xeon).", "rev-vdW-DF2 single point on a slab in our DFT code, with a search for lower electronic states, 3 runs (96 to 103 atoms): 53 to 1,111 s each on 16 vCPUs (AMD EPYC, Intel Xeon).", "r²SCAN+rVV10 single point on a slab in our DFT code, with a search for lower electronic states, 2 runs (96 to 103 atoms): 141 to 150 s each on 16 vCPUs (AMD EPYC).", "optB88-vdW single point on a slab in our DFT code, with a search for lower electronic states, 2 runs (96 to 103 atoms): 53 to 75 s each on 16 vCPUs (AMD EPYC, Intel Xeon).", "RPBE single point on a slab in our DFT code, with a search for lower electronic states, 2 runs (96 to 103 atoms): 46 to 125 s each on 16 vCPUs (AMD EPYC, Intel Xeon).", "searches for saddles and their ends with a learned potential, and not DFT (103 atoms): 30 s on one shared H100.", "rev-vdW-DF2 force constants of an adsorbate by finite differences in our DFT code, 2 runs (103 atoms): 655 to 914 s each on 16 vCPUs (Intel Xeon)."]}